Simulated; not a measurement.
{"formula": "ZrPtCu4", "space_group": "F-43m", "property": "orbital make-up of the electronic states", "method": {"name": "r²SCAN, with Löwdin's projections of the states", "program": "our DFT code", "known_error": "In our tests on 61 crystals, our DFT code and VASP agreed within 0.05 eV on a centre and 1 point on a share nine times in ten, but another choice of orbitals often changes a share by 10 to 60% of itself, and typically moves a centre by 0.1 eV, or by 0.3 for an early metal's d and 0.7 for a metal's p."}, "notes": ["Our DFT code projects the states on free atoms' orbitals, made orthogonal by Löwdin's method, and our own script averages over energy, so counts and shares are approximate.", "A shell's centre is the mean energy of the middle 80% of its filled states, over all its element's atoms, and its marks are the means around their 10% and 90% points. Its count includes its share of the bonds, so a formally empty shell has one too.", "Energies are from the Fermi level, and states are counted down to −12 eV, or −17 for Zr 4d. A shell may have gaps between its marks, so its centre is a mean and needn't be a level. Weight in a distant band can pull a mark far out, and the centre too.", "Densities of states are of both spins, and are converged to about 5%, except beside narrow peaks and in dips. Those at the Fermi level are averaged over about 0.1 eV, so beside a steep edge they take in its tail.", "These states are calculated without spin–orbit coupling, which would split Pt 5d."], "caution": "Some of these results are doubtful; see the notes after them.", "structure": {"cell": {"a": 6.852}, "sites": [["Zr", "4a", 0, 0, 0], ["Pt", "4c", 0.25, 0.25, 0.25], ["Cu", "16e", 0.6244, 0.6244, 0.6244]], "relaxed_in": "r²SCAN", "starting_structure": "a calculated one, made by putting other elements into a structure from the Materials Project or the Crystallography Open Database and relaxing it with the learned potential PET-OMat"}, "values": {"filled_shells": {"Zr 4d": {"electrons_per_atom": 3.3, "centre_eV": -2.79, "lower_mark_eV": -5.8, "upper_mark_eV": -0.4}, "Pt 5d": {"electrons_per_atom": 9.1, "centre_eV": -3.37, "lower_mark_eV": -5.2, "upper_mark_eV": -1.6}, "Cu 3d": {"electrons_per_atom": 9.7, "centre_eV": -3.2, "lower_mark_eV": -4.7, "upper_mark_eV": -1.9}}, "states_at_the_fermi_level_per_eV_per_atom": 0.24, "mean_states_per_eV_per_atom_in_ranges_from_the_fermi_level": {"−1.5 to 0 eV": 0.44, "−0.3 to 0 eV": 0.45, "0 to 0.3 eV": 0.27, "0 to 1.5 eV": 0.22}, "shares_at_the_fermi_level_percent": {"Cu 3d": 25, "Zr 4d": 19, "Pt 5d": 6, "the rest": 49}, "states_at_the_fermi_level_per_eV_per_atom_of_its_element": {"Zr 4d": 0.28, "Pt 5d": 0.095, "Cu 3d": 0.093}}, "ground_state": {"method": "r²SCAN", "program": "our DFT code", "energy_above_hull_meV_per_atom": 0, "magnetic_order": "none"}, "notes_on_the_results": {"notes": ["Within 1.5 eV of the Fermi level the density of states, per eV and atom and averaged over about 0.1 eV, is highest (0.64) at −0.30 eV. Unaveraged, it is under 0.002, as in a gap or a very light band, from about +1.04 to +1.44 eV.", "The rest of the states lies in shells that aren't named, such as most elements' outer s, or in no orbital, as between the atoms. At the Fermi level it is so large that the named shells are a poor description. Most metals' empty p shells aren't projected on, so their neighbours' counts and shares take in part of that weight."]}, "run_times": {"this_property": ["Our DFT code, r²SCAN single point with density of states (6 atoms, 9×9×9 k-mesh, 17×17×17 k-mesh for the density of states): 30 s on 4 vCPUs (AMD EPYC)."]}}